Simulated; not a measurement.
{"formula": "BaZrSi2O7", "space_group": "C2", "property": "orbital make-up of the electronic states", "method": {"name": "r²SCAN, with Löwdin's projections of the states", "program": "our DFT code", "known_error": "In our tests on 61 crystals, our DFT code and VASP agreed within 0.05 eV on a centre and 1 point on a share nine times in ten, but another choice of orbitals often changes a share by 10 to 60% of itself, and typically moves a centre by 0.1 eV, or by 0.3 for an early metal's d and 0.7 for a metal's p."}, "notes": ["Our DFT code projects the states on free atoms' orbitals, made orthogonal by Löwdin's method, and our own script averages over energy, so counts and shares are approximate.", "A shell's centre is the mean energy of the middle 80% of its filled states, over all its element's atoms, and its marks are the means around their 10% and 90% points. Its count includes its share of the bonds, so a formally empty shell has one too.", "What a shell has below the lowest energy that is counted, as in the 2s bands of N, O and F, is left out, so its count can be short.", "Energies are from the valence-band top, and states are counted down to −12 eV, or −17 for Ba 5p. A shell may have gaps between its marks, so its centre is a mean and needn't be a level. Weight in a distant band can pull a mark far out, and the centre too.", "The shares of the highest filled and the lowest empty state are means over any states that are degenerate with them. Those within 0.3 eV can differ, since a flatter band nearby can outweigh that state.", "The rest of the states lies in shells that aren't named, such as most elements' outer s, or in no orbital, as between the atoms. Most metals' empty p shells aren't projected on, so their neighbours' counts and shares take in part of that weight.", "The empty d shell of Ba is projected on for the shares, and not for the counts.", "The d shell of Ba is wide enough to take in part of the neighbours' states, so its weight in the filled states can be too high.", "These states are calculated without spin–orbit coupling, which would split Ba 5p.", "The remaining notes are on the crystal's structure and ground state.", "The gap in r²SCAN is typically 20 to 30% too narrow, by our tests."], "values": {"filled_shells": {"Ba 5p": {"electrons_per_atom": 5.9, "centre_eV": -9.83, "lower_mark_eV": -9.9, "upper_mark_eV": -7.2}, "Zr 4d": {"electrons_per_atom": 1.7, "centre_eV": -3.25, "lower_mark_eV": -5.6, "upper_mark_eV": -1.2}, "Si 3p": {"electrons_per_atom": 0.9, "centre_eV": -4.01, "lower_mark_eV": -6.2, "upper_mark_eV": -1.8}, "O 2p": {"electrons_per_atom": 5.1, "centre_eV": -2.36, "lower_mark_eV": -5.4, "upper_mark_eV": -0.4}}, "shares_within_0.3_eV_of_the_valence_band_top_percent": {"O 2p": 95, "Ba 5d": 1, "Zr 4d": 1, "Si 3p": 1, "the rest": 3}, "shares_within_0.3_eV_of_the_conduction_band_bottom_percent": {"Zr 4d": 78, "O 2p": 11, "Ba 5d": 4, "Si 3p": 3, "the rest": 4}, "shares_of_the_highest_filled_state_percent": {"O 2p": 95, "Ba 5d": 1, "Zr 4d": 1, "the rest": 4}, "shares_of_the_lowest_empty_state_percent": {"Zr 4d": 74, "Ba 5d": 10, "O 2p": 8, "Si 3p": 2, "the rest": 5}}, "structure": {"cell": {"a": 7.192, "b": 8.848, "c": 4.718, "beta": 98.82}, "sites": [["Ba", "2a", 0, 0, 0], ["Zr", "2a", 0, 0.5931, 0], ["Si", "4c", 0.2066, 0.2704, 0.4312], ["O", "2b", 0, 0.2029, 0.5], ["O", "4c", 0.1481, 0.77, 0.2739], ["O", "4c", 0.164, 0.4287, 0.2533], ["O", "4c", 0.2117, 0.6449, 0.7721]], "relaxed_in": "r²SCAN", "starting_structure": "a calculated one from the Alexandria database"}, "ground_state": {"method": "r²SCAN", "program": "our DFT code", "energy_above_hull_meV_per_atom": 76, "magnetic_order": "none"}, "notes_on_the_results": {"notes": ["The highest energy at which Ba 5p holds most of the states is −9.67 eV, and the next band begins 2.05 eV above that.", "The remaining notes are on the crystal's structure and ground state.", "The crystal lies 76 meV per atom above another structure of this formula, one built by analogy with a form of SrZrSi₂O₇, in space group P2_1/c."]}, "run_times": {"this_property": ["Our DFT code, r²SCAN single point with density of states, 2 runs (11 atoms, 150 k-points, 1,200-point k-mesh for the density of states): 28 to 30 s each on 16 vCPUs (AMD EPYC).", "Of these, the runs added for the analysis of the shells (methods run: r²SCAN) used 8.0 vCPU-minutes.", "Of these, the runs added for the analysis of the band edges (methods run: r²SCAN) used 7.5 vCPU-minutes.", "A calculation may also rest on runs that weren't added for it."]}}